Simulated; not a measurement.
{"formula": "Ti8CoNi3", "space_group": "P4/mmm", "property": "magnetic moments under pressure", "method": {"name": "r²SCAN, from cells of slightly less and more volume with the shape and atoms relaxed, at 0 K", "program": "dft", "known_error": "In our tests of r²SCAN on three strongly magnetic metals, the net moment's fall with pressure was within 12% of the measured one in two of them, but three times too small in YFe₂, and in 29 crystals whose d ln m/d ln V was 1 or more, another meta-GGA found no magnetic order in half, and typically differed by a factor of two in the rest."}, "notes": ["The remaining notes are on the crystal's structure and ground state.", "r²SCAN puts the magnetic metals Cr, Fe and Co too low in energy beside many of their compounds, so one that has been made can seem unstable, most of all where that element is among its competing phases.", "r²SCAN can give a metal moments that are too large, or that the real one lacks, and can choose the wrong order."], "caution": "The crystal's structure or ground state is in some doubt; see the notes after the results.", "values": {"log_moment_slope_with_log_volume": 2.43, "hydrostatic_bulk_modulus_GPa": 148}, "structure": {"cell": {"a": 2.994, "c": 19.311}, "sites": [["Ti", "2g", 0, 0, 0.171], ["Ti", "2g", 0, 0, 0.3283], ["Ti", "2h", 0.5, 0.5, 0.0773], ["Ti", "2h", 0.5, 0.5, 0.4213], ["Co", "1a", 0, 0, 0], ["Ni", "1b", 0, 0, 0.5], ["Ni", "2h", 0.5, 0.5, 0.2497]], "relaxed_in": "r²SCAN", "starting_structure": "a guess, made by putting other elements into another crystal's structure, and relaxing or resizing it with learned potentials"}, "ground_state": {"method": "r²SCAN", "program": "dft", "energy_above_hull_meV_per_atom": 4, "magnetic_order": "antiferromagnetic", "kind_of_order_is_decided_in_this_method": false}, "notes_on_the_results": {"notes": ["With 2% less and more volume (steps of 0.02 in ln V), and the shape and atoms relaxed, in the same magnetic order, the pressure changes by +3.09 and −2.85 GPa, which is a bulk modulus of 148 GPa. Each 1% of volume changes a by 0.30% and c by 0.41%.", "The integral of the spin density's size, which is 0.17 μB per atom, changes by −4.80% when squeezed and by +4.90% when stretched, so d ln m/d ln V is 2.43.", "The remaining notes are on the crystal's structure and ground state.", "The magnetic order is undecided, since the lowest states are too close to rank with confidence."]}, "run_times": {"this_property": ["r²SCAN relaxation in a fixed cell, 5 runs (24 atoms, 288 k-points, spin-polarised): from 61 s (1 step) to 1.9 min (3 steps) on 16 vCPUs (AMD EPYC), summing to 7.2 min."]}}